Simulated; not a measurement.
{"material": "ScNiGa₂ on GaN(10-10)", "family": "contacts to nitride semiconductors", "design": {"semiconductor": "GaN", "face": "(10-10)", "contact": "ScNiGa2"}, "name": "ScNiGa₂ on GaN(10-10)", "semiconductor": "GaN", "semiconductor_face": "(10-10)", "contact": "ScNiGa2", "contact_structure": "relaxed from COD 1522446", "contact_space_group": "Cmcm", "spin": "none, so any magnetic order is left out", "terminating_element": null, "segregated_element": null, "method": "Periodic cells of alternating semiconductor and contact, each with two interfaces and its own orientation of the contact, which takes the strain. The learned potential PET-MAD chose each cell's endings and arrangement. Our DFT code then relaxed all but the semiconductor's middle in r²SCAN (PAW, 480 eV). A barrier joins r²SCAN's Fermi level to the bulk's HSE06 band edges through the electrostatic potential in that middle, with spin–orbit coupling in the valence edge. It and the interface energy are means of the cell's two interfaces. The interface energy is against the bulk semiconductor and the strained contact, whose strain energy is the learned potential's, at the chemical potentials given, which are in the middle of any range that is left free, and against the pure element for any added atoms. That with no reservoir has each cell at the potentials that favour it least, of those that the two crystals allow. A relaxation has settled once its forces are under 0.12 eV/Å and the next step promises under 0.03 eV, or once they are under 0.35 eV/Å and two steps have gained under 0.03 eV.", "check_against_measurements": {"summary": "This method failed its comparison with measurements on such contacts. Against published electron barriers of 13 contacts on GaN and AlN, it was 1.16 eV off (root mean square), though studies of n-type and p-type layers differ by more than that among themselves. Within one study, the difference between two contacts was 1.00 eV off, which is worse than the 0.42 eV of predicting none. AlGaN₂, BN, most compounds and interface energies are unchecked. That comparison came before the search was made to favour stoichiometric faces, and a rerun of most of its cases was still worse than predicting none. The calculated gaps of GaN and AlN are 3.15 and 5.61 eV, against a measured 3.43 (Liu et al., MRS Proceedings) and 6.02 (Physical Review B 82, 075208, 2010). So these values are this method's, and aren't known to be a real contact's.", "properties": {}}, "notes": ["every interface is clean and at 0 K; the search lets the outer 3 to 4 Å of each crystal mix, which for a reactive metal can take up most or all of the contact, as that may be only 11 Å thick", "the search is short and can miss the lowest arrangement, and the barriers have no image lowering or band bending", "the k-mesh is shifted to leave out the zone's centre, so states at a band's very edge aren't sampled; a negative barrier means that the Fermi level lies in the band, and its size is rough", "VASP supplied the band edges' small steps from the k-mesh to the true extrema, and the spin–orbit shift", "in choosing the cells, any more or less N than a stoichiometric face has was priced at whichever end of the semiconductor's range of chemical potentials favours it least"], "caution": "Some of these results are doubtful; see the notes after them.", "electron_barrier_eV": 1.06, "hole_barrier_eV": 2.09, "hse06_band_gap_eV": 3.15, "interface_energy_J_per_m2": -0.69, "interface_energy_with_no_reservoir_J_per_m2": 1.76, "values_are": "means over the cells", "cells_without_a_result": 0, "barrier_standard_error_eV": 0.27, "barrier_standard_error_is": "from the 0.27 eV by which such a contact's cells usually scatter", "chemical_potentials_against_the_elements_eV": {"Ga": -0.65, "N": -0.65, "Sc": -0.74, "Ni": -0.74}, "cells": [{"contact_face": "(110)", "contact_strains_percent": [0.7, -0.5], "area_angstrom2": 33.1, "formula": "Ga39N30Ni6Sc10", "electron_barrier_eV": 1.06, "hole_barrier_eV": 2.09, "interface_energy_J_per_m2": -0.69, "rough_electron_barriers_at_the_semiconductors_upper_and_lower_faces_from_the_field_in_its_middle_eV": [1.16, 0.96], "k_mesh": [6, 4, 1], "largest_force_eV_per_angstrom": 0.081, "relaxation_settled": true, "thickest_mixed_layer_angstrom": 1.1, "contact_atoms": 28, "contact_atoms_over_3.6_angstrom_from_the_semiconductors": 15, "structure_from_the_learned_potential": {"lattice_angstrom": [[0.0, 5.194, 0.0], [-6.377, 0.0, 0.0], [-0.763, 0.292, 33.255]], "species": ["Ga", "Ga", "Ga", "Ga", "Ni", "Sc", "Sc", "N", "Sc", "Ga", "N", "Ga", "N", "Ga", "N", "N", "N", "Ga", "Ga", "Ga", "N", "Ga", "N", "Ga", "N", "Ga", "N", "Ga", "N", "Ga", "N", "Ga", "N", "Ga", "N", "Ga", "N", "Ga", "N", "Ga", "N", "Ga", "N", "Ga", "N", "Ga", "N", "Ga", "N", "Ga", "N", "Ga", "Ga", "N", "N", "N", "N", "Ga", "Ga", "Ga", "N", "N", "Sc", "N", "Ga", "Sc", "N", "Sc", "Ni", "Ga", "Ga", "Ga", "Ga", "Ni", "Sc", "Sc", "Ni", "Ga", "Ga", "Ga", "Ga", "Ni", "Sc", "Sc", "Ni"], "cartesian_positions_angstrom": [[-6.002, 1.153, -12.934], [-3.424, 1.121, -12.925], [-0.251, 3.814, -12.166], [-2.71, 3.653, -11.872], [-4.783, 2.657, -11.296], [-1.564, 0.764, -10.597], [-4.718, 0.18, -10.393], [-0.09, 0.132, -9.268], [-0.224, 3.253, -9.292], [-3.589, 2.605, -9.241], [-3.1, 0.71, -9.211], [-3.156, 5.219, -7.41], [-3.188, 3.255, -7.431], [-6.376, 5.222, -7.315], [-0.002, 3.231, -7.276], [-4.759, 0.647, -6.461], [-1.598, 0.644, -6.431], [-1.613, 2.59, -6.428], [-4.778, 2.601, -6.421], [-4.777, 0.004, -4.597], [-4.773, 3.24, -4.602], [-1.597, -0.001, -4.586], [-1.607, 3.237, -4.607], [0.0, 2.599, -3.682], [0.0, 0.642, -3.682], [-3.188, 2.599, -3.682], [-3.188, 0.642, -3.682], [-3.188, 0.002, -1.841], [-3.188, 3.239, -1.841], [0.0, 0.002, -1.841], [0.0, 3.239, -1.841], [-4.783, 2.599, -0.92], [-4.783, 0.642, -0.92], [-1.594, 2.599, -0.92], [-1.594, 0.642, -0.92], [-1.594, 0.002, 0.92], [-1.594, 3.239, 0.92], [-4.783, 0.002, 0.92], [-4.783, 3.239, 0.92], [-3.188, 2.599, 1.841], [-3.188, 0.642, 1.841], [0.0, 2.599, 1.841], [0.0, 0.642, 1.841], [0.0, 0.002, 3.682], [0.0, 3.239, 3.682], [-3.188, 0.002, 3.682], [-3.188, 3.239, 3.682], [-1.593, 2.601, 4.593], [-1.592, 0.646, 4.59], [-4.782, 2.601, 4.598], [-4.788, 0.642, 4.607], [-1.608, 5.201, 6.411], [-4.77, 5.203, 6.442], [-1.591, 3.247, 6.44], [-4.78, 3.243, 6.447], [-3.174, 0.649, 7.341], [-0.024, 0.657, 7.357], [-3.18, 2.596, 7.355], [-0.001, 2.618, 7.362], [-0.01, 5.203, 9.158], [-6.364, 3.273, 9.204], [-3.148, 3.14, 9.238], [-3.109, 0.072, 9.37], [-4.871, 0.738, 10.111], [-4.781, 2.676, 10.135], [-1.555, 2.696, 10.489], [-1.367, 0.55, 10.559], [-5.814, 0.53, 11.868], [-2.005, 4.804, 12.274], [-4.045, 3.392, 12.725], [-0.281, 3.257, 13.019], [-3.525, 0.946, 13.798], [-0.993, 0.956, 14.081], [-5.4, 4.735, 14.463], [-2.293, 3.656, 14.938], [-5.376, 2.28, 15.502], [-2.312, 1.169, 16.034], [-4.186, 4.968, 16.586], [-0.356, 4.985, 16.579], [-3.541, 2.566, 17.58], [-0.965, 2.55, 17.576], [-5.448, 1.181, 18.202], [-2.274, 5.247, 18.666], [-5.401, 3.911, 19.178], [-2.303, 2.71, 19.626]]}, "structure_relaxed_in_r2scan": {"lattice_angstrom": [[0.0, 5.194, 0.0], [-6.377, 0.0, 0.0], [-0.824, 0.171, 33.216]], "species": ["Ga", "Ga", "Ga", "Ga", "Ni", "Sc", "Sc", "N", "Sc", "Ga", "N", "Ga", "N", "Ga", "N", "N", "N", "Ga", "Ga", "Ga", "N", "Ga", "N", "Ga", "N", "Ga", "N", "Ga", "N", "Ga", "N", "Ga", "N", "Ga", "N", "Ga", "N", "Ga", "N", "Ga", "N", "Ga", "N", "Ga", "N", "Ga", "N", "Ga", "N", "Ga", "N", "Ga", "Ga", "N", "N", "N", "N", "Ga", "Ga", "Ga", "N", "N", "Sc", "N", "Ga", "Sc", "N", "Sc", "Ni", "Ga", "Ga", "Ga", "Ga", "Ni", "Sc", "Sc", "Ni", "Ga", "Ga", "Ga", "Ga", "Ni", "Sc", "Sc", "Ni"], "cartesian_positions_angstrom": [[-5.962, 1.244, -12.903], [-3.381, 1.182, -12.895], [-0.206, 3.88, -12.167], [-2.638, 3.597, -11.753], [-4.77, 2.695, -11.29], [-1.566, 0.772, -10.55], [-4.716, 0.209, -10.388], [-0.082, 0.15, -9.249], [-0.195, 3.234, -9.311], [-3.475, 2.618, -9.276], [-3.116, 0.668, -9.192], [-3.171, 5.205, -7.394], [-3.198, 3.248, -7.414], [-6.384, 5.213, -7.309], [-0.01, 3.226, -7.279], [-4.769, 0.644, -6.449], [-1.607, 0.642, -6.425], [-1.622, 2.587, -6.438], [-4.781, 2.596, -6.435], [-4.779, 0.001, -4.599], [-4.775, 3.239, -4.6], [-1.598, -0.004, -4.589], [-1.604, 3.237, -4.602], [0.0, 2.599, -3.682], [0.0, 0.642, -3.682], [-3.188, 2.599, -3.682], [-3.188, 0.642, -3.682], [-3.188, 0.002, -1.841], [-3.188, 3.239, -1.841], [0.0, 0.002, -1.841], [0.0, 3.239, -1.841], [-4.783, 2.599, -0.92], [-4.783, 0.642, -0.92], [-1.594, 2.599, -0.92], [-1.594, 0.642, -0.92], [-1.594, 0.002, 0.92], [-1.594, 3.239, 0.92], [-4.783, 0.002, 0.92], [-4.783, 3.239, 0.92], [-3.188, 2.599, 1.841], [-3.188, 0.642, 1.841], [0.0, 2.599, 1.841], [0.0, 0.642, 1.841], [0.0, 0.002, 3.682], [0.0, 3.239, 3.682], [-3.188, 0.002, 3.682], [-3.188, 3.239, 3.682], [-1.593, 2.6, 4.599], [-1.593, 0.647, 4.584], [-4.783, 2.601, 4.605], [-4.786, 0.644, 4.604], [-1.61, 5.201, 6.412], [-4.771, 5.203, 6.447], [-1.588, 3.249, 6.44], [-4.779, 3.246, 6.448], [-3.174, 0.645, 7.343], [-0.026, 0.664, 7.342], [-3.177, 2.594, 7.358], [0.001, 2.62, 7.371], [-0.018, 5.212, 9.144], [-6.364, 3.279, 9.208], [-3.138, 3.147, 9.226], [-3.106, 0.081, 9.386], [-4.878, 0.746, 10.086], [-4.769, 2.694, 10.157], [-1.564, 2.702, 10.505], [-1.362, 0.576, 10.534], [-5.843, 0.521, 11.841], [-2.006, 4.797, 12.28], [-4.032, 3.407, 12.696], [-0.278, 3.263, 13.024], [-3.534, 0.961, 13.752], [-1.003, 0.972, 14.065], [-5.387, 4.752, 14.447], [-2.297, 3.647, 14.911], [-5.381, 2.284, 15.474], [-2.311, 1.152, 16.039], [-4.186, 4.957, 16.57], [-0.352, 4.963, 16.558], [-3.55, 2.567, 17.548], [-0.954, 2.534, 17.58], [-5.437, 1.167, 18.184], [-2.277, 5.2, 18.659], [-5.37, 3.914, 19.206], [-2.328, 2.654, 19.603]]}}], "notes_on_the_results": {"notes": ["in cell 1 one or more of the contact's atoms have at least four N neighbours, as in their nitride, which the mixed layer's thickness can miss; the barrier is that of this reacted interface", "a negative interface energy may mean that the two crystals gain by reacting, or may come from where a free chemical potential was put in its range. The barrier is that of the arrangements found, and another search could give a different one", "the search could add or remove atoms at the chemical potentials given, as if from a reservoir, and the interface energy includes what that gained; had the two crystals been their only source, with pure elements left over, the same cells would give 1.76 J/m², or less if those elements reacted in turn"]}, "run_times": ["structure search with the learned potential PET-MAD (85 atoms): 428 s on 16 vCPUs (AMD EPYC).", "r²SCAN relaxation in our DFT code (85 atoms): 335 s on 16 vCPUs (Intel Xeon).", "r²SCAN single point in our DFT code (85 atoms): 250 s on 16 vCPUs (AMD EPYC)."]}